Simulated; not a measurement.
{"material": "amorphous SiO₂/largely crystalline HfO₂ with an oxide layer of 50% Mg and 50% Rb", "family": "dipole layers between amorphous silica and largely crystalline hafnia", "design": {"dopant": "Rb", "codopant": "Mg", "share": 50}, "added_cations_1e14_per_cm2": {"Mg": 3.63, "Rb": 3.63}, "method": "Learned potentials made this structure. NEP89 quenched the two films, and PET-MAD relaxed them, and then, with every mass set to 25 u, melted the middle of the stack at 5000 K, held it at 3200 K for 4.5 ps, cooled it to 1400 K in 9 ps and then to 100 K, and relaxed it. r²SCAN at 500 eV (PAW, Γ point, dipole correction) then relaxed it for up to 12 steps, towards 0.12 eV/Å. Atoms tagged 0 stayed where the potentials put them, and those tagged 2 moved as one body. The undoped stacks' and crystalline oxides' values were calculated beforehand in the DFT code, with the same PAW files. A threshold shift is the vacuum step of a blank, which is the same stack with a layer of HfO₂, less this stack's.", "check_against_measurements": "This method missed its check: for six elements, differences between mean shifts were 0.32 V off, where 0.25 was allowed and predicting no change gives 0.44. That supports a large change's direction, and not its size. The other quantities are unchecked. No measured shift was compared for Rb.", "limits": "There is no silicon channel, gate metal or fixed charge, and the layer was put at the interface by hand. The potentials have no explicit long-range electrostatics. PET-MAD's energies favour large dipoles more than r²SCAN's do, so it probably exaggerates differences between layers. The slab's free faces can set its gap. The melt's height is fixed by an assumed volume for each oxide, which the added thickness mostly repeats.", "note": "This is one small glass. Its step scatters from glass to glass by 0.6 to 1.2 V, depending on the layer, so only the mean of many is a prediction. A state's shares are as the DFT code divides it among the atoms, and another division would give other shares.", "zero_of_the_shifts": "The blank only adds HfO₂ to HfO₂, which should shift nothing, yet its vacuum step lies 0.26 ± 0.05 V from that of the stack with no layer, for an unknown cause. So the zero of these shifts is unsure by about that much, and those from the blank were mostly more negative than the measured ones.", "threshold_shift_of_all_cells_V": {"mean": -1.329, "standard_error": 0.092, "cells": 126, "mean_from_the_stack_with_no_layer": -1.071}, "r2SCAN": {"vacuum_step_hafnia_less_silica_eV": -1.42, "slab_gap_eV": 2.694, "highest_filled_state_shares": {"Si": 0.06, "O": 0.92, "Hf": 0.0, "Rb": 0.01, "Mg": 0.0}, "lowest_empty_state_shares": {"Si": 0.28, "O": 0.53, "Hf": 0.05, "Rb": 0.08, "Mg": 0.07}, "threshold_shift_V": -0.364, "largest_force_left_eV_per_angstrom": 0.042, "dopants": {"Mg": {"effective_coordination_number": 4.17, "oxygen_bond_angstrom": 2.012, "share_of_its_oxygens_on_Si": 0.33, "share_of_its_oxygens_on_Hf": 0.67}, "Rb": {"effective_coordination_number": 6.19, "oxygen_bond_angstrom": 2.99, "share_of_its_oxygens_on_Si": 0.74, "share_of_its_oxygens_on_Hf": 0.35}}, "Si_O_Si_bridges": 43, "oxygens_on_one_Si": 9, "O_O_bonds": 0}, "structure_from_the_learned_potentials": {"cell_angstrom": [10.5, 10.5, 29.0], "elements": "Si Si Si O O Si O Si O O O O O Si O Si O Si O O O Si O O Si O O O O O Si Si Si O Si Si O Si O O O O Si O Si O O O O O Si Si O O O Si Si O O O Si O O Si O O O O O O O O O O Hf O Hf Hf Hf O O Hf O O O O O O Hf Hf O Hf Hf O O Hf Hf O O Hf Hf Hf O O O Hf O Hf O Hf Hf O O O O O Hf O O Hf O O O O O O O O O O Hf O O O O O Hf O O Hf O O O Hf Rb Mg O O O O Rb O O Mg Rb Mg Rb Mg", "tags": "01111111100001010101110111110010001100111110011111000000000100001001011121112222112112211221212212122121211122121112112211112121121122212122222111111111111111", "positions_angstrom": [[6.223, 4.49, 6.689], [6.137, 4.526, 9.685], [8.195, 2.612, 10.531], [2.826, 5.809, 11.468], [8.935, 8.184, 14.674], [1.264, 5.7, 11.042], [1.016, 4.789, 9.716], [0.824, 5.059, 13.982], [0.681, 3.699, 14.684], [4.187, 0.811, 6.038], [7.568, 8.087, 6.14], [6.368, 3.982, 8.217], [7.666, 4.291, 5.941], [4.691, 8.616, 14.993], [9.73, 7.758, 7.621], [4.331, 1.633, 12.088], [4.166, 2.169, 8.232], [7.215, 0.728, 12.354], [9.373, 4.705, 7.875], [3.66, 3.008, 12.352], [3.356, 0.514, 12.801], [2.742, 9.528, 12.722], [4.89, 8.663, 6.493], [1.243, 9.595, 13.242], [7.717, 9.273, 14.764], [4.575, 4.95, 9.777], [7.648, 8.011, 11.132], [8.357, 1.903, 12.01], [3.679, 10.112, 8.332], [10.27, 10.38, 7.349], [7.468, 0.125, 9.413], [9.988, 9.17, 8.363], [6.169, 7.696, 6.949], [6.127, 0.39, 8.514], [6.644, 7.37, 10.146], [3.907, 6.32, 10.341], [9.416, 6.224, 5.592], [9.2, 7.764, 6.086], [9.503, 3.506, 10.211], [0.51, 5.094, 12.391], [3.76, 8.631, 13.638], [0.741, 7.213, 10.796], [1.84, 8.205, 10.044], [8.571, 9.499, 9.04], [10.389, 3.931, 8.888], [5.108, 7.27, 10.814], [8.276, 1.536, 9.34], [7.078, 5.778, 10.006], [2.924, 7.188, 9.333], [5.819, 1.394, 12.812], [9.216, 4.729, 6.245], [3.746, 9.859, 6.712], [6.428, 7.874, 8.572], [5.076, 3.48, 6.083], [2.205, 9.547, 6.171], [0.645, 10.102, 6.016], [0.906, 2.618, 6.346], [0.977, 9.071, 8.983], [0.717, 1.18, 5.544], [6.756, 3.361, 10.653], [3.995, 2.358, 6.612], [5.842, 6.102, 6.651], [2.51, 2.918, 6.22], [4.596, 0.791, 8.995], [4.434, 1.053, 10.548], [0.59, 2.769, 7.966], [10.373, 3.712, 5.669], [2.659, 9.059, 11.144], [10.183, 8.895, 5.32], [6.3, 8.452, 14.611], [6.976, 10.498, 10.948], [4.318, 7.201, 15.71], [9.686, 4.572, 21.857], [7.863, 10.37, 13.551], [8.027, 4.945, 18.097], [2.527, 5.977, 17.924], [0.937, 0.437, 22.15], [6.186, 8.346, 23.247], [2.682, 3.099, 23.25], [6.186, 9.819, 21.858], [7.082, 3.295, 18.584], [9.843, 1.877, 19.509], [6.186, 1.847, 21.665], [0.896, 8.613, 16.243], [4.441, 8.496, 19.751], [4.434, 1.802, 23.622], [0.936, 1.807, 23.623], [4.347, 0.65, 19.956], [6.086, 1.93, 19.554], [9.686, 3.101, 23.25], [2.687, 9.822, 21.864], [9.638, 7.403, 19.565], [6.183, 3.098, 23.249], [9.401, 8.567, 17.867], [0.936, 7.055, 23.623], [9.689, 8.35, 23.252], [4.434, 9.859, 18.094], [2.686, 1.85, 21.664], [7.846, 10.093, 16.134], [4.436, 0.436, 22.149], [4.434, 5.684, 22.143], [7.849, 9.916, 18.176], [6.189, 7.096, 21.66], [4.307, 5.951, 19.988], [7.932, 1.803, 23.621], [0.937, 9.696, 17.938], [6.08, 5.909, 18.167], [2.658, 1.952, 19.468], [7.937, 7.053, 23.616], [0.935, 5.689, 22.147], [6.14, 7.386, 19.554], [0.932, 4.25, 23.676], [9.93, 6.055, 17.965], [6.102, 0.68, 18.024], [4.444, 3.138, 19.492], [4.434, 4.244, 23.671], [0.904, 4.601, 18.525], [0.964, 5.935, 20.052], [9.692, 1.852, 21.666], [2.687, 8.348, 23.25], [2.812, 8.552, 17.901], [4.887, 4.413, 16.417], [0.904, 8.462, 19.567], [9.654, 3.51, 18.181], [7.934, 4.245, 23.672], [8.05, 5.929, 19.918], [9.688, 9.822, 21.863], [7.89, 8.528, 19.834], [9.808, 0.607, 17.942], [6.185, 4.569, 21.858], [2.722, 7.332, 19.559], [7.987, 0.863, 19.919], [4.437, 7.051, 23.616], [2.685, 7.099, 21.663], [9.697, 7.101, 21.664], [6.202, 8.647, 17.924], [7.935, 5.684, 22.145], [2.589, 0.589, 17.938], [2.683, 4.572, 21.861], [7.936, 0.434, 22.15], [4.438, 9.492, 23.674], [7.935, 9.494, 23.675], [0.938, 9.498, 23.68], [4.224, 4.672, 18.181], [0.964, 1.908, 12.069], [9.391, 7.206, 16.381], [4.425, 9.845, 16.003], [2.485, 3.429, 17.94], [0.962, 3.161, 19.925], [0.942, 0.656, 19.985], [8.003, 6.128, 12.814], [0.966, 6.463, 14.702], [7.903, 5.762, 16.247], [5.901, 6.08, 16.152], [8.696, 2.239, 15.605], [0.347, 8.473, 14.392], [3.475, 2.271, 15.293], [2.437, 7.299, 16.353]]}, "structure_after_r2SCAN": {"cell_angstrom": [10.5, 10.5, 29.0], "elements": "Si Si Si O O Si O Si O O O O O Si O Si O Si O O O Si O O Si O O O O O Si Si Si O Si Si O Si O O O O Si O Si O O O O O Si Si O O O Si Si O O O Si O O Si O O O O O O O O O O Hf O Hf Hf Hf O O Hf O O O O O O Hf Hf O Hf Hf O O Hf Hf O O Hf Hf Hf O O O Hf O Hf O Hf Hf O O O O O Hf O O Hf O O O O O O O O O O Hf O O O O O Hf O O Hf O O O Hf Rb Mg O O O O Rb O O Mg Rb Mg Rb Mg", "tags": "01111111100001010101110111110010001100111110011111000000000100001001011121112222112112211221212212122121211122121112112211112121121122212122222111111111111111", "positions_angstrom": [[6.223, 4.49, 6.689], [6.139, 4.525, 9.679], [8.19, 2.606, 10.537], [2.832, 5.794, 11.45], [8.727, 7.991, 14.526], [1.278, 5.663, 11.007], [1.043, 4.776, 9.668], [0.804, 4.925, 13.887], [0.614, 3.57, 14.591], [4.187, 0.811, 6.038], [7.568, 8.087, 6.14], [6.368, 3.982, 8.217], [7.666, 4.291, 5.941], [4.498, 8.417, 14.884], [9.73, 7.758, 7.621], [4.283, 1.569, 12.095], [4.166, 2.169, 8.232], [7.17, 0.685, 12.324], [9.373, 4.705, 7.875], [3.6, 2.94, 12.357], [3.331, 0.425, 12.806], [2.622, 9.48, 12.701], [4.89, 8.663, 6.493], [1.123, 9.581, 13.231], [7.525, 9.099, 14.623], [4.578, 4.943, 9.775], [7.658, 7.97, 11.153], [8.32, 1.866, 12.009], [3.679, 10.112, 8.332], [10.27, 10.38, 7.349], [7.467, 0.124, 9.398], [9.988, 9.17, 8.363], [6.169, 7.696, 6.949], [6.127, 0.39, 8.514], [6.658, 7.366, 10.142], [3.914, 6.316, 10.332], [9.416, 6.224, 5.592], [9.2, 7.764, 6.086], [9.507, 3.491, 10.214], [0.521, 4.98, 12.303], [3.557, 8.457, 13.547], [0.739, 7.17, 10.77], [1.823, 8.177, 10.024], [8.571, 9.499, 9.04], [10.389, 3.931, 8.888], [5.119, 7.256, 10.813], [8.27, 1.536, 9.343], [7.08, 5.774, 9.98], [2.933, 7.185, 9.322], [5.781, 1.35, 12.792], [9.216, 4.729, 6.245], [3.746, 9.859, 6.712], [6.428, 7.874, 8.572], [5.076, 3.48, 6.083], [2.205, 9.547, 6.171], [0.645, 10.102, 6.016], [0.906, 2.618, 6.346], [0.977, 9.071, 8.983], [0.717, 1.18, 5.544], [6.759, 3.369, 10.659], [3.995, 2.358, 6.612], [5.842, 6.102, 6.651], [2.51, 2.918, 6.22], [4.596, 0.791, 8.995], [4.403, 1.023, 10.548], [0.59, 2.769, 7.966], [10.373, 3.712, 5.669], [2.583, 9.07, 11.118], [10.183, 8.895, 5.32], [6.087, 8.338, 14.417], [6.951, 10.463, 10.917], [4.125, 6.99, 15.573], [9.359, 4.277, 21.703], [7.784, 10.268, 13.494], [7.726, 4.673, 17.924], [2.218, 5.716, 17.753], [0.61, 0.142, 21.996], [5.859, 8.05, 23.092], [2.355, 2.804, 23.095], [5.859, 9.524, 21.703], [6.806, 3.038, 18.514], [9.515, 1.616, 19.352], [5.858, 1.552, 21.51], [0.605, 8.428, 16.112], [4.135, 8.199, 19.623], [4.107, 1.507, 23.468], [0.609, 1.512, 23.468], [4.024, 0.363, 19.811], [5.775, 1.659, 19.407], [9.358, 2.806, 23.095], [2.36, 9.527, 21.709], [9.328, 7.12, 19.423], [5.856, 2.802, 23.094], [9.104, 8.318, 17.755], [0.609, 6.76, 23.468], [9.362, 8.055, 23.097], [4.133, 9.582, 17.989], [2.359, 1.554, 21.509], [7.594, 9.854, 16.03], [4.108, 0.14, 21.994], [4.106, 5.388, 21.988], [7.532, 9.648, 18.055], [5.862, 6.8, 21.506], [3.984, 5.653, 19.832], [7.604, 1.507, 23.466], [0.632, 9.442, 17.834], [5.773, 5.622, 18.017], [2.333, 1.679, 19.318], [7.61, 6.757, 23.462], [0.608, 5.393, 21.992], [5.834, 7.096, 19.405], [0.605, 3.954, 23.521], [9.618, 5.798, 17.796], [5.787, 0.416, 17.889], [4.126, 2.843, 19.316], [4.107, 3.948, 23.516], [0.587, 4.328, 18.36], [0.643, 5.644, 19.895], [9.365, 1.556, 21.511], [2.359, 8.052, 23.095], [2.511, 8.288, 17.773], [4.563, 4.128, 16.279], [0.599, 8.172, 19.436], [9.346, 3.243, 18.002], [7.607, 3.95, 23.517], [7.746, 5.636, 19.753], [9.361, 9.527, 21.708], [7.577, 8.238, 19.703], [9.523, 0.364, 17.793], [5.858, 4.274, 21.703], [2.406, 7.046, 19.408], [7.674, 0.568, 19.768], [4.11, 6.755, 23.461], [2.357, 6.804, 21.508], [9.369, 6.806, 21.509], [5.9, 8.377, 17.799], [7.607, 5.389, 21.99], [2.273, 0.326, 17.798], [2.356, 4.276, 21.706], [7.608, 0.138, 21.995], [4.111, 9.197, 23.52], [7.607, 9.199, 23.52], [0.611, 9.202, 23.525], [3.894, 4.397, 18.034], [0.973, 1.875, 11.923], [9.083, 7.008, 16.249], [4.172, 9.616, 15.906], [2.164, 3.154, 17.797], [0.633, 2.886, 19.762], [0.611, 0.377, 19.835], [7.61, 5.933, 12.839], [0.948, 6.336, 14.577], [7.595, 5.522, 16.08], [5.596, 5.759, 16.009], [8.852, 1.886, 15.411], [0.16, 8.331, 14.236], [3.224, 1.939, 15.268], [2.187, 7.087, 16.183]]}, "run_times": ["melt and quench of 2 cells with the learned potential PET-MAD, 64 runs (158 atoms): 4,064 to 5,571 s each on 4 vCPUs (AMD EPYC).", "r²SCAN relaxation, 126 runs (158 atoms): 115 to 1,168 s each on 16 vCPUs (AMD EPYC, Intel Xeon).", "HSE06 single point, 4 runs (158 atoms): 514 to 966 s each on 16 vCPUs (AMD EPYC, Intel Xeon)."]}